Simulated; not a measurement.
{"formula": "Y2C", "space_group": "R-3m", "property": "phonon spectrum", "method": {"name": "harmonic phonons by finite displacements in r²SCAN+rVV10", "program": "The DFT code for the forces and phonopy 4.13 for the interpolation, with our own scripts for the force constants and sums", "known_error": "In our tests on crystals that r²SCAN makes magnetic metals, the highest optical frequency at Γ, without any longitudinal shift, was typically 4% from the measured one and at worst 19% (12 crystals), but it gave a stable ferromagnet (hcp Co) a large imaginary mode in two programs."}, "notes": ["The force constants are from frozen waves at 4 distinct wavevectors, on a superlattice that is at least 7 Å across.", "The electrons are smeared by 0.15 eV, which weakens any anomaly that comes from the Fermi surface.", "The sums over the modes are given whether or not the crystal survives to each temperature, and leave out anharmonicity, thermal expansion, the electrons' part and the spins' part.", "The k-points can move a metal's low modes far: in our tests a denser mesh raised one by half in one metal, and made a large imaginary one real in another.", "The spectrum is that of this magnetic state, and weak moments that the real metal lacks could hide an instability.", "An instability that the Fermi surface causes between the calculated wavevectors could be missed, as could a weak one to a uniform strain.", "The Debye temperature is that of a Debye spectrum with the same mean frequency, and can lie far from the usual one, which rests on the sound waves.", "The dispersion's lines are in the reciprocal axes of the conventional cell, and run from Γ up to the wave that doubles the primitive cell. A point with * is interpolated, which is least sure for the lowest branches, and can make a real mode imaginary. On a superlattice under 10 Å across, a low mode with * can be off by half or more, as one was in our test of HfVGe.", "Wavevectors q are in the reciprocal axes of the conventional cell."], "caution": "Some of these results are doubtful; see the notes after them.", "values": {"has_imaginary_modes": false, "highest_frequency_cm-1": 512, "optical_frequencies_at_gamma_cm-1": [135, 135, 233, 341, 341, 384], "frequencies_at_zone_boundary_cm-1": {"q = (0, 0, 3/2)": [33, 33, 90, 131, 131, 217, 355, 355, 429], "q = (0, 1/2, 1)": [121, 141, 144, 144, 200, 216, 358, 366, 506], "q = (1/2, 0, 1/2)": [128, 135, 144, 150, 192, 211, 353, 360, 512]}, "dispersion_cm-1": {"(ζ, 0, 0)": {"ζ = 0": [0, 0, 0, 135, 135, 233, 341, 341, 384], "ζ = 3/8*": [112, 114, 140, 158, 195, 205, 357, 357, 488], "ζ = 3/4*": [92, 97, 133, 135, 172, 208, 355, 392, 438], "ζ = 9/8*": [51, 78, 83, 134, 145, 218, 353, 377, 411], "ζ = 3/2": [121, 141, 144, 144, 200, 216, 358, 366, 506]}, "(ζ, ζ, 0)": {"ζ = 0": [0, 0, 0, 135, 135, 233, 341, 341, 384], "ζ = 1/6*": [87, 100, 136, 156, 172, 211, 356, 371, 443], "ζ = 1/4*": [124, 136, 148, 178, 185, 200, 351, 402, 476], "ζ = 1/3*": [142, 144, 149, 188, 189, 193, 352, 449, 451], "ζ = 1/2": [121, 141, 144, 144, 200, 216, 358, 366, 506]}, "(0, 0, ζ)": {"ζ = 0": [0, 0, 0, 135, 135, 233, 341, 341, 384], "ζ = 3/8*": [12, 12, 34, 135, 135, 231, 343, 343, 391], "ζ = 3/4*": [23, 23, 63, 133, 133, 226, 348, 348, 407], "ζ = 9/8*": [30, 30, 83, 132, 132, 220, 353, 353, 422], "ζ = 3/2": [33, 33, 90, 131, 131, 217, 355, 355, 429]}}, "density_of_states": {"bin_width_cm-1": 40, "percent_of_modes": [1, 3, 10, 28, 14, 10, 0, 0, 8, 13, 4, 4, 4]}, "mean_frequency_cm-1": 233, "mean_frequency_by_element_cm-1": {"Y": 153, "C": 394}, "debye_temperature_of_the_mean_frequency_K": 447, "widest_gap_cm-1": 108, "branch_groups": [{"branches": 6, "range_cm-1": [0, 233], "kinetic_energy_percent": {"Y": 99}}, {"branches": 3, "range_cm-1": [341, 512], "kinetic_energy_percent": {"C": 97}}], "zero_point_energy_meV_per_atom": 43.3, "vibrational_free_energy_meV_per_atom": {"50 K": 43, "100 K": 41, "200 K": 26, "298 K": 2, "600 K": -111, "1000 K": -320}, "vibrational_entropy_J_per_K_mol_atoms": {"50 K": 2.0, "100 K": 8.0, "200 K": 19.1, "298 K": 27.4, "600 K": 43.7, "1000 K": 56.1}, "isochoric_heat_capacity_J_per_K_mol_atoms": {"50 K": 5.0, "100 K": 12.4, "200 K": 19.4, "298 K": 22.0, "600 K": 24.1, "1000 K": 24.6}, "isochoric_specific_heat_at_298_K_J_per_g_K": 0.348, "mean_on_site_force_constant_N_per_m": {"Y": 135, "C": 113}, "rms_displacement_along_one_axis_at_298_K_Å": {"Y": 0.076, "C": 0.086}, "rms_displacement_along_one_axis_at_0_K_Å": {"Y": 0.038, "C": 0.062}, "rms_displacement_by_axis_at_298_K_Å": {"Y": {"c": 0.074, "perpendicular to c": 0.078}, "C": {"c": 0.091, "perpendicular to c": 0.084}}}, "structure": {"cell": {"a": 3.609, "c": 18.311}, "sites": [["Y", "6c", 0, 0, 0.2601], ["C", "3a", 0, 0, 0]], "relaxed_in": "r²SCAN+rVV10", "starting_structure": "a measured one from the Crystallography Open Database"}, "ground_state": {"method": "r²SCAN+rVV10", "program": "dft", "energy_above_hull_meV_per_atom": 0, "magnetic_order": "ferromagnetic"}, "notes_on_the_results": {"notes": ["The zone's boundary is listed only where a wave doubles the cell. The softest mode there has 94% of its kinetic energy on Y, and moves the atoms mostly perpendicular to c.", "The displacements are rough, since they rest on long waves that slide layers, chains or molecules past one another.", "The forces are those of its calculated ferromagnetic order at 0 K.", "The remaining notes are on the crystal's structure and ground state.", "Learned potentials relaxed some other structures of this formula and put them higher, and DFT didn't calculate them, so one may still be lower.", "DFT often gives a metal weak moments that the real one lacks, so this one's may not be real."]}, "run_times": {"this_property": ["r²SCAN+rVV10 single point (3 atoms, 2,048 k-points, spin-polarised): 68 s on 4 vCPUs (AMD EPYC).", "r²SCAN+rVV10 single point, 14 runs (spin-polarised): from 40 s (3 atoms, 2,048 k-points) to 2.1 min (6 atoms, 1,024 k-points) on 16 vCPUs (AMD EPYC), summing to 17 min.", "phonopy, phonon spectrum and thermal properties from given force constants (3 atoms): 1 s on 4 vCPUs (Intel Xeon).", "phonopy, phonon density of states from given force constants (3 atoms): 2 s on 4 vCPUs (Intel Xeon).", "phonopy, phonon dispersion from given force constants (3 atoms): 1 s on 4 vCPUs (Intel Xeon).", "Together these used 4.6 vCPU-hours."]}}